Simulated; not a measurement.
{"formula": "YCoNi", "space_group": "P-6m2", "property": "Bader charges", "method": {"name": "r²SCAN, with Bader's analysis of the density", "program": "our DFT code", "known_error": "In our tests on over 100 crystals, our DFT code's and VASP's mean charges of an element differed by 0.01 e in the median, and by about 0.3 e at most, in perchlorates, where our DFT code's match a calculation with all the electrons."}, "notes": ["A Bader charge is not an oxidation state: in a salt it's usually smaller, and in an alloy it also counts how the atoms share the space.", "Our own script averages the atoms' charges, and gives any maximum of the density on a bond between two like atoms of a non-metal or metalloid to those atoms.", "Electrons between the atoms, as in an electride, count as an atom's unless the density has a maximum there.", "The remaining notes are on the crystal's structure and ground state.", "r²SCAN puts the magnetic metals Cr, Fe and Co too low in energy beside many of their compounds, so one that has been made can seem unstable, most of all where that element is among its competing phases.", "A non-collinear magnetic order, of which none was calculated, may be lower.", "r²SCAN can give a metal moments that are too large, or that the real one lacks, and can choose the wrong order."], "caution": "The crystal's structure or ground state is in some doubt; see the notes after the results.", "structure": {"cell": {"a": 3.95, "c": 3.814}, "sites": [["Y", "1a", 0, 0, 0], ["Co", "1d", "1/3", "2/3", 0.5], ["Ni", "1f", "2/3", "1/3", 0.5]], "relaxed_in": "r²SCAN", "starting_structure": "a calculated one from the Alexandria database"}, "values": {"mean_charges_e": {"Y": 1.68, "Co": -0.75, "Ni": -0.93}, "mean_basin_volumes_Å3": {"Y": 15.1, "Co": 18.2, "Ni": 18.2}}, "ground_state": {"method": "r²SCAN", "program": "our DFT code", "energy_above_hull_meV_per_atom": 121, "magnetic_order": "antiferromagnetic"}, "notes_on_the_results": {"notes": ["The remaining notes are on the crystal's structure and ground state.", "Another structure of this formula, one from the Materials Project in space group Imma, lies 61 meV per atom below the crystal.", "In its magnetic order, a distortion strains the crystal by up to 0.4% and shifts atoms by up to 0.01 Å, which is averaged out in the structure that is given."]}, "run_times": {"this_property": ["Our DFT code, r²SCAN single point with Bader charges (6 atoms, 810 k-points, spin-polarised): 1.8 min on 4 vCPUs (Intel Xeon)."]}}